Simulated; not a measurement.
{"formula": "La2HfO5", "space_group": "Cmcm", "property": "electric field gradients and quadrupole couplings", "method": {"name": "r²SCAN", "program": "dft", "known_error": "In our tests on 74 crystals, 83 quadrupole couplings of various elements lay typically 10% from the measured ones, and within 25% four times in five, though small ones can be far off."}, "notes": ["The gradients are for atoms at rest. Vzz is the tensor's principal value of largest size. A coupling is the size of eQVzz/h, for the isotope's tabulated quadrupole moment Q (Stone, IAEA, INDC(NDS)-0833, 2021). A site's number counts its element's sites in the structure's order.", "Spin–orbit coupling is left out, which can move the gradients at and beside Hf. In our tests it moved some heavy elements' by next to nothing, and Bi's in Bi₂Se₃ by over half.", "The remaining notes are on the crystal's structure and ground state.", "The gap in r²SCAN is typically 20 to 30% too narrow, by our tests."], "caution": "Some of these results are doubtful; see the notes after them.", "structure": {"cell": {"a": 4.194, "b": 12.028, "c": 11.141}, "sites": [["La", "8f", 0, 0.1386, 0.0719], ["Hf", "4c", 0, 0.8311, 0.25], ["O", "4c", 0, 0.2839, 0.25], ["O", "8f", 0, 0.0504, 0.6204], ["O", "8f", 0, 0.2807, 0.5966]], "relaxed_in": "r²SCAN", "starting_structure": "a calculated one from the Materials Project"}, "values": {"sites": {"La": {"Vzz_1e21_V_per_m2": -14.5, "asymmetry": 0.95, "Vzz_axis": "at 64° to its shortest bond (to O)", "isotope": "139La", "quadrupole_coupling_size_MHz": 72.2, "highest_NQR_line_MHz": 13.9}, "Hf": {"Vzz_1e21_V_per_m2": 19.4, "asymmetry": 0.94, "isotope": "177Hf", "quadrupole_coupling_size_MHz": 1584, "highest_NQR_line_MHz": 307}, "O1": {"Vzz_1e21_V_per_m2": -1.95, "asymmetry": 0.98, "isotope": "17O", "quadrupole_coupling_size_MHz": 1.21, "highest_NQR_line_MHz": 0.32}, "O2": {"Vzz_1e21_V_per_m2": 2.04, "asymmetry": 0.6, "isotope": "17O", "quadrupole_coupling_size_MHz": 1.26, "highest_NQR_line_MHz": 0.356}, "O3": {"Vzz_1e21_V_per_m2": 1.73, "asymmetry": 0.78, "isotope": "17O", "quadrupole_coupling_size_MHz": 1.07, "highest_NQR_line_MHz": 0.293}}}, "ground_state": {"method": "r²SCAN", "program": "dft", "energy_above_hull_meV_per_atom": 107, "magnetic_order": "none"}, "notes_on_the_results": {"notes": ["Where the asymmetry is near 1, Vzz's sign and axis say little.", "The remaining notes are on the crystal's structure and ground state.", "Another structure of this formula, one from the Materials Project in space group Pnma, lies 80 meV per atom below the crystal."]}, "run_times": {"this_property": ["r²SCAN single point with electric field gradients (16 atoms, 162 k-points): 23 s on 4 vCPUs (AMD EPYC)."]}}